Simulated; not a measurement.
{"formula": "RbZnBe3F9", "space_group": "P-6c2", "property": "point defect", "of": {"defect": "Be on Zn's site"}, "method": {"name": "r²SCAN supercell at one k-point, searched from several starting structures in PBEsol, corrected for its size, and set against HSE06's band edges", "program": "VASP 6.6.1, with our DFT code for the band edges and the permittivity, and pydefect 0.10.1 for the correction"}, "notes": ["Charges from +2 to −2 were calculated, in a supercell of 84 atoms whose images lie 9.7 Å apart. There, at one mean-value k-point, away from Γ, VASP relaxed 14 defect structures with PBEsol, and then, with r²SCAN, the best at each charge that the defect held. A relaxation stops, often at its first step in the second functional, once it is predicted to gain under 4 meV more in the first or 8 meV in the second, and that gain is counted. One that runs out of steps may have up to 50 meV left. The size correction (after Kumagai and Oba) uses a static permittivity of 4.3 to 5.1 by axis.", "An electron that might trap itself beside it wasn't sought. Only the nearest neighbours are listed, so longer bonds may be left out.", "The remaining notes are on the crystal's structure and ground state.", "The gap of a halide in r²SCAN is typically 25 to 35% too narrow, by our tests."], "caution": "Some of these results are doubtful; see the notes after them.", "values": {"stable_charges": null, "transition_levels": null, "formation_energy_with_fermi_level_at_valence_band_top_eV": null, "formation_energy_with_fermi_level_in_mid_gap_eV": null}, "structure": {"cell": {"a": 6.675, "c": 9.674}, "sites": [["Rb", "2a", 0, 0, 0], ["Zn", "2c", "1/3", "2/3", 0], ["Be", "6k", 0.4561, 0.0559, 0.25], ["F", "6k", 0.4249, 0.2766, 0.25], ["F", "12l", 0.0817, 0.4213, 0.1192]], "relaxed_in": "r²SCAN", "starting_structure": "a calculated one from the Materials Project"}, "ground_state": {"method": "r²SCAN", "program": "our DFT code", "energy_above_hull_meV_per_atom": 0, "magnetic_order": "none"}, "notes_on_the_results": {"notes": ["The band edges are HSE06's, by our DFT code, 8.8 eV apart. Aligned by the mean electrostatic potential, HSE06's valence-band top lies 1.43 eV below r²SCAN's, and its conduction-band bottom 0.39 eV above r²SCAN's, whose gap is 6.98 eV with the supercell's settings. Unless it is said below, a deep level stays put while those edges move, so its depth changes by that edge's shift.", "The defect's levels aren't settled, since at a charge of +2 a run didn't finish or didn't settle.", "The study goes on without counting those runs of the defect, so none of the numbers below is settled. That leaves no calculated state at a charge of +2, though one there may be stable. It may lie far lower, so any formation energy below may be far too high, and any charge beyond those that were calculated is a guess. As the Fermi level rises through the gap, the defect's charge goes from +1 to 0. (+1/0) lies 1.81 eV above the valence-band top and 7.00 eV below the conduction-band bottom: its hole traps itself on a pair of F that were 2.53 Å apart. That comes from the closed shell's own orbital, counted from the band edge, which avoids the self-interaction that spreads such a carrier. This level moves with that edge, so HSE06's shift is no part of its depth. This study doesn't try the perfect crystal, which may trap a hole as deeply by itself.", "At a charge of 0, it has 6 F at 1.79 Å, where Zn had 6 F at 2.02 Å. At a charge of +1 the defect has the trapped hole. It is shared by two F, which close from 2.53 to 1.97 Å and hold 50% and 46% of its orbital.", "Formation energy, not settled: 0.87 eV with the Fermi level in mid-gap (−0.93 eV at the valence-band top and 0.87 eV at the conduction-band bottom), under the conditions of growth that favour the defect most, with chemical potentials, counted from the elements at 0 K, of −2.57 eV for Be and 0.00 eV for Zn, in equilibrium with solid BeF₂ from the Materials Project and solid RbBe₂F₅ from the Materials Project. Under the conditions that favour it least, it costs 0.23 eV more. Where the energy is below zero, the defect would form until it had moved the Fermi level.", "At a charge of +1 the defect can capture an electron from the conduction-band bottom, which frees 7.00 eV. Its luminescence isn't settled, since its levels aren't, so these numbers are only for information. The atoms then move, by 8.0 amu^½ Å in mass-weighted distance, and give 3.08 eV to phonons, so the emission peaks at 3.92 eV. Of that relaxation, 0.58 eV is the correction for the cell's size, mostly for the ions' polarisation beyond it. The motion and its forces are only those within the cell. By the forces that set off that motion, the phonons' mean energy is 72 meV, and so the Huang–Rhys factor is 43. That makes the band 1.11 eV wide at half its height in the cold, and 1.18 eV at 300 K. The two states' parabolas cross 1.2 eV up, which is the classical barrier to capture without light. Any error in HSE06's gap passes into these energies.", "At a charge of +2 at least one starting structure didn't settle, or rearranged the whole cell, and is left out."], "on_the_method": {"known_error": "This sort of defect wasn't checked systematically, but donors' levels deeper than 0.1 eV were 0.4 eV from measured ones on average, and anion vacancies' 0.6 eV; formation energies were 0.5 eV off for Schottky and Frenkel pairs, nearly all in halides, and a like calculation of neutral oxygen vacancies was 0.8 eV off."}}, "run_times": {"this_property": ["Our DFT code, r²SCAN single point (28 atoms, 48 k-points): 18 s on 4 vCPUs (Intel Xeon).", "Our DFT code, HSE06 single point with band energies (28 atoms, 18 k-points, bands at 1 k-point): 59 s on 16 vCPUs (Intel Xeon).", "Our DFT code, r²SCAN single point with band energies (28 atoms, 75 k-points, bands at 4 k-points): 26 s on 4 vCPUs (Intel Xeon).", "Our DFT code, r²SCAN DFPT Γ-point phonons, permittivity and Born charges with their ground state (28 atoms, 48 k-points, further k-points of its own for the field's response): 1.8 min on 16 vCPUs (Intel Xeon).", "pydefect, finite-size charge corrections, 13 runs: 2 to 4 s each on 4 vCPUs, summing to 35 s.", "Its runs, timed or not, include those on the perfect crystal, and any on an element, but not those behind its hull of competing phases."]}}